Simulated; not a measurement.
{"formula": "SrGa2SiO6", "space_group": "C2/c", "property": "large polarons", "method": {"name": "r²SCAN, by Fröhlich's model and Feynman's solution of it, from the band masses, the Born charges and the vibrations at Γ", "program": "dft", "known_error": "In our tests on six simple semiconductors and halides, the electrons' coupling lay within 20% of the value that follows from measurements in five (listed by Devreese, arXiv:cond-mat/0004497) and was half of it in CuCl (whose measured phonon we took from memory), and holes, edges of d or f bands and compounds of Pb, Bi or Po weren't tested."}, "notes": ["Masses are in electron masses, at the polar phonons' energy from each band edge, and α is the Fröhlich coupling. The model leaves out short-range forces, which can trap a carrier whatever its α.", "Here k is in the reciprocal vectors of the cell that is given.", "The remaining notes are on the crystal's structure and ground state.", "The gap in r²SCAN is typically 20 to 30% too narrow, by our tests."], "caution": "Some of these results are doubtful; see the notes after them.", "structure": {"cell": {"a": 10.844, "b": 9.171, "c": 6.293, "beta": 119.79}, "sites": [["Sr", "4e", 0, 0.1854, 0.25], ["Ga", "8f", 0.2015, 0.4411, 0.1553], ["Si", "4e", 0, 0.8126, 0.25], ["O", "8f", 0.0969, 0.2784, 0.9961], ["O", "8f", 0.1022, 0.0854, 0.691], ["O", "8f", 0.1717, 0.4245, 0.4202]], "relaxed_in": "r²SCAN", "starting_structure": "a calculated one from the Alexandria database"}, "values": {"electron_frohlich_coupling": null, "electron_polaron_binding_meV": null, "electron_polaron_mass_m_e": null, "hole_frohlich_coupling": null, "hole_polaron_binding_meV": null, "hole_polaron_mass_m_e": null, "mean_longitudinal_polar_phonon_meV": null}, "ground_state": {"method": "r²SCAN", "program": "dft", "energy_above_hull_meV_per_atom": 60, "magnetic_order": "none"}, "notes_on_the_results": {"notes": ["A vibration at Γ is imaginary, at 36i cm⁻¹, so the crystal would distort. That vibration's kinetic energy is 55% Sr and 35% O.", "ε∞ is 2.97. What follows is for the undistorted crystal, and leaves out any vibration that stays imaginary with the long wave's own field. By the others, 1/ε∞ − 1/ε₀, as a mean over directions, is 0.221. The longitudinal polar modes that screen most lie between 13 and 132 meV. One mean stands for them only roughly. Of all this, only ε∞ counts as a value.", "Electrons, at Γ: the conductivity mass is 0.43, and α uses ⟨√m⟩² = 0.43. Summed over the polar modes, α is 2.57, and with a mean phonon of 51 meV the length √(ħ/2mω) is 13.1 Å. The polaron is bound by 136 meV, and its mass is 0.72. None of these numbers for the electrons counts as a value, since the crystal would distort.", "Holes, at the zone-boundary point k = (1, 0, 0): the conductivity mass is 2.4, and α uses ⟨√m⟩² = 2.5. Summed over the polar modes, α is 6.10, and with a mean phonon of 52 meV the length √(ħ/2mω) is 5.4 Å. The polaron is bound by 353 meV, and its mass is 29. With the band's anisotropy, the coupling is taken to add to the polaron's mass as α = 6.76 would in a round band. The polaron's binding and mass are unsure, since so strongly coupled a carrier may well trap itself and hop, which a large polaron's model doesn't describe. None of these numbers for the holes counts as a value, since the crystal would distort."]}, "run_times": {"this_property": ["r²SCAN DFPT Γ-point phonons, permittivity and Born charges with their ground state (20 atoms, 36 k-points, further k-points of its own for the field's response): 44 s on 16 vCPUs (Intel Xeon).", "r²SCAN single point with band energies, 2 runs (20 atoms, 36 k-points, bands at 105 k-points): 13 to 25 s each on 16 vCPUs.", "Together these used 22 vCPU-minutes."]}}